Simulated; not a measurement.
{"subject": "Diffusion of Hf along the coincidence interface of Rh(111) with β-Si3N4(0001)", "series": ["Solutes and the host's own atoms diffusing along the coincidence interface of Rh(111) with β-Si3N4(0001), in which the moving element changes", "Diffusion of Hf along interfaces of Rh (fcc), in which the liner or cap changes"], "method": "Plane-wave PAW r²SCAN, at a cutoff of 510 eV, with no spin–orbit coupling, zero-point energy, tunnelling or entropy. The periodic cell has 293 sites and one defect, 13.4 Å from its images. Its size is fixed, as are the atoms at its second interface, 10.7 Å away through the Rh and 12.0 Å on the other side. The perfect crystal's cell has 108 sites, and meshes that are about as dense. A learned potential proposed the defect's forms and the hops between them, some of several atoms at once, from 4.4 Å into the Rh, where heights are negative, to 1.0 Å beyond the interface. The guest wasn't tried on the sites of the Si3N4 or inside that, where it may lie lower. An optimiser of ours then relaxed on r²SCAN's forces the forms that might be lowest, and the forms and saddles of the lowest routes, aiming at 0.03 eV/Å, on 2 k-points and with a Gaussian smearing of 0.25 eV. Those runs had no spin. It passed by those of the host's hops that the potential, corrected by the case's DFT results, put about 0.3 eV or more under their route's top. Hops in which atoms pass from site to site in a ring round the cell were left out. Each relaxed hop was traced from end to end, in steps that move no atom by more than about 1 Å, so a short one may have no points but its ends and its top. No frequencies were calculated. Each energy is a single point on 19 k-points, with a search for lower electronic states, extrapolated from a smearing of 0.15 eV. There the program solves a few k-points and interpolates to the rest, and the search's trials take a coarser mesh. The other methods are such single points on r²SCAN's deciding structures, on 19 k-points, scaled to their own volume of Rh: PBEsol (480 eV, lengths × 0.9943) and RPBE (480 eV, lengths × 1.0142). Lengths, charges and moments are r²SCAN's. A route is a chain of hops that carries Hf on without end, at least partly along the named direction, and its migration barrier is its highest point over that defect's lowest form. A guest and its vacancy or extra atom travel together, within about half the cell's width, so routes on which they part are left out. Each activation energy counts from the lowest state in its own cell, so where the interface binds the mover it can have a higher one than the crystal and still carry more. An activation energy adds the cost of forming that defect from the lowest state of Hf in the same cell, with the host's atoms taken from or given to the perfect crystal.", "known_errors": "In random cases without a gap, a second search, twice as hard and on another potential, changed the easiest direction's value by 0.03 eV on average (2% of the mean value), and by over 0.1 eV in 4 of 32, and the other direction's by 0.02 eV on average (1% of the mean value), and by over 0.1 eV in 3 of 32. In tests, mostly of metals' grain boundaries, a new search in a cell of about twice the area changed the easiest direction's value by 0.15 eV on average (8% of the mean value), and by over 0.1 eV in 7 of 12, and the other direction's by 0.13 eV on average (6% of the mean value), and by over 0.1 eV in 3 of 11. One ordered boundary or interface at 0 K isn't a real one, which is more disordered and has many routes.", "lab_check": "This sort missed its lab check, of activation energies along wires' interfaces. Differences between liners or caps were off by 0.39 eV, or 128% of their measured size. Real liners and caps are often amorphous, and ours are crystals.", "clean_interface": {"method": "r²SCAN", "surface_cells_of_wire_and_partner": [25, 3], "angle_between_their_shortest_lattice_vectors_deg": 30.0, "wire_strain_percent": 0, "partner_principal_strains_percent": [2.0, 2.0], "wire_thickness_A": 10.7, "partner_thickness_A": 12.0, "wire_atoms_in_a_full_layer": 25, "wire_atoms_added_at_the_interface": 0, "wires_outer_layers": [{"atoms": 25, "spacing_from_the_partners_first_layer_A": 1.95}], "pairs_across_the_interface": {"Rh-N": {"shortest_A": 2.08, "within_2.56_A": {"pairs_per_nm2": 11.5, "mean_A": 2.2}}, "Rh-Si": {"shortest_A": 2.26, "within_3.04_A": {"pairs_per_nm2": 19.2, "mean_A": 2.67}}}, "work_of_separation_J_m2": 2.5, "work_of_parting_one_layer_within_the_wire_J_m2": 3.88, "found_by": "learned potentials' searches over translations and the number of the wire's atoms, with the lowest forms relaxed in r²SCAN. The orientation and termination were chosen, and the interface was kept sharp."}, "in_the_perfect_crystal": [{"defect": "Hf on a site", "searched": {"PET-MAD": {"starts": 5, "forms": 1}, "r²SCAN": {"forms": 1}}, "forms": [{"form": "A", "Hf": {"neighbours_A": {"Rh": [2.71, 2.71, 2.72, 2.72, 2.72, 2.72, 2.72, 2.72, 2.72, 2.72, 2.72, 2.72]}, "next_atom_beyond_those_A": 3.79, "Voronoi_volume_A3": 14.2, "from_the_nearest_Rh_site_A": 0.0, "Bader_charge_e": 1.77}, "over_the_lowest_form_eV": {"r²SCAN": 0.0}}], "lowest_form_over_the_lowest_state_of_Hf_here_eV": {"r²SCAN": 0.0, "PBEsol": 0.0, "RPBE": 0.0}}, {"defect": "Hf in place of Rh, with one Rh vacancy", "searched": {"PET-MAD": {"starts": 20, "forms": 5, "paths": 14}, "r²SCAN": {"forms": 3, "paths": 2, "further_tops_looked_at": 1}}, "forms": [{"form": "A", "Hf": {"neighbours_A": {"Rh": [2.7, 2.7, 2.7, 2.7, 2.72, 2.72, 2.73, 2.73, 2.73, 2.73, 2.74, 2.77]}, "next_atom_beyond_those_A": 3.75, "Voronoi_volume_A3": 14.3, "from_the_nearest_Rh_site_A": 0.05, "Bader_charge_e": 1.78}, "emptiest_Rh_site_before_it_was_emptied": {"neighbours_A": {"Rh": [2.69, 2.69, 2.69, 2.69, 2.69, 2.69, 2.69, 2.69, 2.69, 2.69, 2.69, 2.69]}, "next_atom_beyond_those_A": 3.8, "Voronoi_volume_A3": 13.7}, "nearest_atom_to_that_site_now_A": 2.58, "Hf_to_that_A": 5.32, "over_the_lowest_form_eV": {"r²SCAN": 0.0}}, {"form": "B", "Hf": {"neighbours_A": {"Rh": [2.66, 2.66, 2.66, 2.66, 2.71, 2.71, 2.77, 2.77, 2.77, 2.77, 2.83]}, "next_atom_beyond_those_A": 3.64, "Voronoi_volume_A3": 15.5, "from_the_nearest_Rh_site_A": 0.15, "Bader_charge_e": 1.78}, "emptiest_Rh_site_before_it_was_emptied": {"neighbours_A": {"Rh": [2.69, 2.69, 2.69, 2.69, 2.69, 2.69, 2.69, 2.69, 2.69, 2.69, 2.69, 2.69]}, "next_atom_beyond_those_A": 3.8, "Voronoi_volume_A3": 13.7}, "nearest_atom_to_that_site_now_A": 2.54, "Hf_to_that_A": 2.54, "over_the_lowest_form_eV": {"r²SCAN": 0.06}}, {"form": "C", "Hf": {"neighbours_A": {"Rh": [2.71, 2.71, 2.71, 2.71, 2.71, 2.72, 2.72, 2.72, 2.72, 2.72, 2.73, 2.74]}, "next_atom_beyond_those_A": 3.78, "Voronoi_volume_A3": 14.2, "from_the_nearest_Rh_site_A": 0.01, "Bader_charge_e": 1.77}, "emptiest_Rh_site_before_it_was_emptied": {"neighbours_A": {"Rh": [2.69, 2.69, 2.69, 2.69, 2.69, 2.69, 2.69, 2.69, 2.69, 2.69, 2.69, 2.69]}, "next_atom_beyond_those_A": 3.8, "Voronoi_volume_A3": 13.7}, "nearest_atom_to_that_site_now_A": 2.63, "Hf_to_that_A": 4.65, "over_the_lowest_form_eV": {"r²SCAN": 0.19}}], "lowest_form_over_the_lowest_state_of_Hf_here_eV": {"r²SCAN": 1.66, "PBEsol": 1.91, "RPBE": 1.57}, "main_hops": [{"hop": 1, "between_forms": ["B", "B"], "atoms_that_move_A": [["Hf", 2.39]], "Hf_at_the_top": {"neighbours_A": {"Rh": [2.49, 2.49, 2.49, 2.49, 2.95, 2.95, 2.95, 2.96]}, "next_atom_beyond_those_A": 3.52, "Voronoi_volume_A3": 17.6, "Bader_charge_e": 1.79}, "top_over_its_two_ends_eV": {"r²SCAN": [1.15, 1.15]}, "top_over_the_lowest_form_eV": {"r²SCAN": 1.21}}, {"hop": 2, "between_forms": ["B", "C"], "atoms_that_move_A": [["Rh", 2.59]], "Rh_at_the_top": {"neighbours_A": {"Rh": [2.46, 2.46, 2.47, 2.48]}, "next_atom_beyond_those_A": 2.86, "Voronoi_volume_A3": 17.2, "Bader_charge_e": 0.03}, "top_over_its_two_ends_eV": {"r²SCAN": [1.82, 1.69]}, "top_over_the_lowest_form_eV": {"r²SCAN": 1.88}}], "lowest_route_in_any_direction": {"hops_in_a_repeat": 7, "repeat_A": 2.69, "highest_hop": 2, "migration_barrier_eV": {"r²SCAN": 1.88, "PBEsol": 1.96, "RPBE": 1.71}}}, {"defect": "Hf as an interstitial, or on a site beside an interstitial Rh atom", "not_calculated": "The learned potential put this defect's forms, and any routes that it found, over 1 eV above another's."}], "at_the_interface": [{"defect": "Hf on a site", "searched": {"PET-MAD": {"starts": 34, "forms": 18}, "r²SCAN": {"forms": 2}}, "forms": [{"form": "A", "Hf": {"height_A": -0.76, "neighbours_A": {"N": [2.08]}, "next_atom_beyond_those_A": 2.69, "Voronoi_volume_A3": 15.2, "from_the_nearest_Rh_site_A": 0.14, "Bader_charge_e": 1.93}, "over_the_lowest_form_eV": {"r²SCAN": 0.0}}], "lowest_form_over_the_lowest_state_of_Hf_here_eV": {"r²SCAN": 0.0, "PBEsol": 0.0, "RPBE": 0.0}}, {"defect": "Hf in place of Rh, with one Rh vacancy", "searched": {"PET-MAD": {"starts": 292, "forms": 278, "paths": 367}, "r²SCAN": {"forms": 27, "paths": 19, "further_tops_looked_at": 9}}, "forms": [{"form": "A", "Hf": {"height_A": -0.45, "neighbours_A": {"N": [2.29, 2.61, 2.98], "Rh": [2.59, 2.61, 2.67, 2.77, 2.85]}, "next_atom_beyond_those_A": 3.13, "Voronoi_volume_A3": 16.3, "from_the_nearest_Rh_site_A": 0.78, "Bader_charge_e": 1.97}, "emptiest_Rh_site_before_it_was_emptied": {"height_A": -0.85, "neighbours_A": {"N": [2.32, 2.78], "Si": [2.41, 2.8], "Rh": [2.55, 2.63, 2.66, 2.68, 2.71, 2.77, 2.85, 2.88, 2.94]}, "next_atom_beyond_those_A": 3.52, "Voronoi_volume_A3": 13.5}, "nearest_atom_to_that_site_now_A": 2.11, "Hf_to_that_A": 2.11, "over_the_lowest_form_eV": {"r²SCAN": 0.0}}, {"form": "B", "Hf": {"height_A": -0.11, "neighbours_A": {"N": [2.27, 2.33, 2.5], "Rh": [2.62, 2.66, 2.82, 2.87], "Si": [2.8]}, "next_atom_beyond_those_A": 2.96, "Voronoi_volume_A3": 15.0, "from_the_nearest_Rh_site_A": 1.0, "Bader_charge_e": 2.01}, "emptiest_Rh_site_before_it_was_emptied": {"height_A": -3.17, "neighbours_A": {"Rh": [2.62, 2.65, 2.66, 2.66, 2.67, 2.69, 2.71, 2.71, 2.71, 2.73, 2.74, 2.74]}, "next_atom_beyond_those_A": 3.77, "Voronoi_volume_A3": 13.7}, "nearest_atom_to_that_site_now_A": 2.43, "Hf_to_that_A": 3.57, "over_the_lowest_form_eV": {"r²SCAN": 1.05}}, {"form": "C", "Hf": {"height_A": -3.04, "neighbours_A": {"Rh": [2.56, 2.67, 2.67, 2.67, 2.68, 2.73, 2.74, 2.75, 2.82, 2.85, 2.86]}, "next_atom_beyond_those_A": 3.65, "Voronoi_volume_A3": 15.6, "from_the_nearest_Rh_site_A": 0.15, "Bader_charge_e": 1.77}, "emptiest_Rh_site_before_it_was_emptied": {"height_A": -1.03, "neighbours_A": {"Rh": [2.61, 2.64, 2.66, 2.66, 2.69, 2.69, 2.69, 2.71, 2.72], "Si": [2.94], "N": [3.04, 3.05]}, "next_atom_beyond_those_A": 3.53, "Voronoi_volume_A3": 15.2}, "nearest_atom_to_that_site_now_A": 2.51, "Hf_to_that_A": 2.51, "over_the_lowest_form_eV": {"r²SCAN": 1.05}}], "lowest_form_over_the_lowest_state_of_Hf_here_eV": {"r²SCAN": 0.6, "PBEsol": 0.56, "RPBE": 0.7}, "main_hops": [{"hop": 1, "between_forms": ["B", "C"], "atoms_that_move_A": [["Hf", 3.42]], "Hf_at_the_top": {"height_A": -1.88, "neighbours_A": {"Rh": [2.45, 2.46, 2.56, 2.61, 2.74, 2.92, 2.98]}, "next_atom_beyond_those_A": 3.19, "Voronoi_volume_A3": 18.2, "Bader_charge_e": 1.78}, "top_over_its_two_ends_eV": {"r²SCAN": [1.15, 1.14]}, "top_over_the_lowest_form_eV": {"r²SCAN": 2.2}}, {"hop": 2, "between_forms": ["one that isn't listed", "C"], "atoms_that_move_A": [["Rh", 2.55]], "Rh_at_the_top": {"height_A": -1.19, "neighbours_A": {"Si": [2.3], "Rh": [2.5, 2.53, 2.62, 2.67], "Hf": [2.7]}, "next_atom_beyond_those_A": 3.15, "Voronoi_volume_A3": 17.3, "Bader_charge_e": -0.51}, "top_over_the_lowest_form_eV": {"r²SCAN": 2.2}}], "lowest_route_along_[-101]": {"hops_in_a_repeat": 44, "repeat_A": {"[-101]": 6.72, "[1-21]": 11.63}, "highest_hop": 2, "migration_barrier_eV": {"r²SCAN": 2.2, "PBEsol": 2.4, "RPBE": 1.95}}, "lowest_route_along_[1-21]": {"hops_in_a_repeat": 44, "repeat_A": {"[-101]": 6.72, "[1-21]": 11.63}, "highest_hop": 2, "migration_barrier_eV": {"r²SCAN": 2.2, "PBEsol": 2.4, "RPBE": 1.95}}}, {"defect": "Hf as an interstitial, or on a site beside an interstitial Rh atom", "searched": {"PET-MAD": {"starts": 267, "forms": 115, "paths": 1176}, "r²SCAN": {"forms": 18, "paths": 10, "further_tops_looked_at": 3}}, "forms": [{"form": "A", "Hf": {"height_A": 1.26, "neighbours_A": {"N": [2.19, 2.26, 2.32, 2.55, 2.6, 2.74], "Rh": [2.56, 2.75], "Si": [2.73]}, "next_atom_beyond_those_A": 2.79, "Voronoi_volume_A3": 13.6, "from_the_nearest_Rh_site_A": 2.36, "Bader_charge_e": 2.11}, "over_the_lowest_form_eV": {"r²SCAN": 0.0}}, {"form": "B", "Hf": {"height_A": 0.52, "neighbours_A": {"N": [2.14, 2.15, 2.18]}, "next_atom_beyond_those_A": 2.41, "Voronoi_volume_A3": 12.0, "from_the_nearest_Rh_site_A": 1.95, "Bader_charge_e": 1.99}, "over_the_lowest_form_eV": {"r²SCAN": 2.84}}], "lowest_form_over_the_lowest_state_of_Hf_here_eV": {"r²SCAN": 0.25, "PBEsol": 0.15, "RPBE": 0.44}, "main_hops": [{"hop": 1, "between_forms": ["A", "B"], "atoms_that_move_A": [["Hf", 3.73]], "Hf_at_the_top": {"height_A": 0.9, "neighbours_A": {"N": [1.98, 2.06, 2.24]}, "next_atom_beyond_those_A": 2.47, "Voronoi_volume_A3": 12.7, "Bader_charge_e": 2.17}, "top_over_its_two_ends_eV": {"r²SCAN": [4.28, 1.44]}, "top_over_the_lowest_form_eV": {"r²SCAN": 4.28}}], "lowest_route_along_[-101]": {"hops_in_a_repeat": 23, "repeat_A": {"[-101]": 6.72, "[1-21]": 11.64}, "highest_hop": 1, "migration_barrier_eV": {"r²SCAN": 4.28, "PBEsol": 4.58, "RPBE": 3.7}}, "lowest_route_along_[1-21]": {"hops_in_a_repeat": 23, "repeat_A": {"[-101]": 6.72, "[1-21]": 11.64}, "highest_hop": 1, "migration_barrier_eV": {"r²SCAN": 4.28, "PBEsol": 4.58, "RPBE": 3.7}}}], "result": {"in the perfect crystal": {"carried_in_r²SCAN_by": "Hf in place of Rh, with one Rh vacancy", "activation_energy_eV": {"r²SCAN": 3.54, "PBEsol": 3.87, "RPBE": 3.28}}, "along [-101]": {"carried_in_r²SCAN_by": "Hf in place of Rh, with one Rh vacancy", "activation_energy_eV": {"r²SCAN": 2.8, "PBEsol": 2.96, "RPBE": 2.65}}, "along [1-21]": {"carried_in_r²SCAN_by": "Hf in place of Rh, with one Rh vacancy", "activation_energy_eV": {"r²SCAN": 2.8, "PBEsol": 2.96, "RPBE": 2.65}}, "segregation_energy_eV_negative_if_bound": {"r²SCAN": -0.95, "PBEsol": -0.93, "RPBE": -0.95}, "easiest_top_over_the_lowest_state_in_the_perfect_crystal_eV": {"r²SCAN": 1.85, "PBEsol": 2.03, "RPBE": 1.71}, "easiest_direction_less_the_perfect_crystal_eV": {"r²SCAN": -0.74, "PBEsol": -0.91, "RPBE": -0.63}, "agreement": "The methods agree on the sign. In r²SCAN, PBEsol and RPBE the activation energy is lower along the interface. They span 0.28 eV, or 31% of the largest.", "with_the_segregation_energy_counted": {"about": "That difference plus the segregation energy is the change in the activation energy of the flux of Hf, while it's dilute and in equilibrium with the perfect crystal. A strongly bound one soon fills its sites, and then gains less.", "easiest_direction_less_the_perfect_crystal_eV": {"r²SCAN": -1.69, "PBEsol": -1.84, "RPBE": -1.57}, "agreement": "The methods agree on the sign. In r²SCAN, PBEsol and RPBE that flux has a lower activation energy along the interface. They span 0.27 eV, or 15% of the largest."}, "log10_rates": {"about": "The common logarithm of (kT/h) exp(−E/kT), per second, with that activation energy as E. The prefactor is assumed, and entropies and correlation are left out, so it may be off by a few powers of ten.", "at_100_C": {"easiest direction": {"r²SCAN": -24.9, "PBEsol": -27.1, "RPBE": -22.9, "spread": 4.2}, "perfect crystal": {"r²SCAN": -34.9, "PBEsol": -39.4, "RPBE": -31.4, "spread": 8.0}}, "at_400_C": {"easiest direction": {"r²SCAN": -7.8, "PBEsol": -9.0, "RPBE": -6.7, "spread": 2.3}, "perfect crystal": {"r²SCAN": -13.4, "PBEsol": -15.8, "RPBE": -11.4, "spread": 4.4}}}}, "structures": {"of": "Hf in place of Rh, with one Rh vacancy, at the interface, relaxed in r²SCAN", "cell_A": [[13.4368, 0.0, 0.0], [-6.7184, 11.6366, 0.0], [0.0, 0.0, 22.7301]], "interface_at_z_A": 11.37, "symbols": "Si Si Si N N N N Si Si Si N N N N Si Si Si N N N N Si Si Si N N N N Si Si Si N N N N Si Si Si N N N N Rh Rh Rh Rh Rh Rh Rh Rh Rh Rh Rh Rh Rh Rh Rh Rh Rh Rh Rh Rh Rh Rh Rh Rh Rh Si Si Si N N N N Si Si Si N N N N Si Si Si N N N N Si Si Si N N N N Si Si Si N N N N Si Si Si N N N N Si Si Si N N N N Si Si Si N N N N Si Si Si N N N N Si Si Si N N N N Si Si Si N N N N Si Si Si N N N N Si Si Si N N N N Si Si Si N N N N Si Si Si N N N N Si Si Si N N N N Si Si Si N N N N Si Si Si N N N N Rh Rh Rh Rh Rh Rh Rh Rh Rh Rh Rh Rh Rh Rh Rh Rh Rh Rh Rh Rh Rh Rh Rh Rh Rh Rh Rh Rh Rh Rh Rh Rh Rh Rh Rh Rh Rh Rh Rh Rh Rh Rh Rh Rh Rh Rh Rh Rh Rh Rh Rh Rh Rh Rh Rh Rh Rh Rh Rh Rh Rh Rh Rh Rh Rh Rh Rh Rh Rh Rh Rh Rh Rh Rh Rh Rh Rh Rh Rh Rh Rh Rh Rh Rh Rh Rh Rh Rh Rh Rh Rh Rh Rh Rh Rh Rh Rh Rh Hf", "lowest_form_A": [[5.54, 6.32, 21.01], [5.15, 9.35, 21.0], [2.75, 7.55, 20.96], [4.5, 7.74, 21.07], [11.21, 1.06, 20.9], [6.91, 1.42, 20.9], [2.03, 9.16, 20.9], [-1.2, 10.26, 21.0], [5.16, 1.6, 20.96], [-4.02, 11.43, 21.01], [-2.27, 11.63, 21.07], [4.49, 4.95, 20.89], [0.19, 5.29, 20.89], [2.04, 1.4, 20.89], [-1.2, 2.49, 20.96], [-1.53, 5.52, 21.01], [9.48, 3.67, 21.0], [-2.23, 3.91, 21.07], [-2.25, 8.87, 20.9], [6.88, 9.14, 20.9], [8.8, 5.27, 20.9], [7.87, 1.4, 22.33], [1.57, 10.0, 22.33], [10.71, 0.25, 22.33], [8.96, 0.0, 22.29], [2.17, 6.68, 22.28], [6.59, 6.1, 22.42], [4.6, 10.22, 22.42], [1.18, 5.32, 22.3], [1.52, 2.25, 22.3], [4.01, 4.08, 22.3], [2.24, 3.88, 22.2], [-4.73, 10.64, 22.42], [-0.17, 10.3, 22.42], [4.7, 2.54, 22.28], [7.78, 9.15, 22.37], [8.34, 6.04, 22.37], [-2.68, 8.09, 22.37], [-4.48, 7.76, 22.28], [9.01, 2.75, 22.42], [-0.16, 2.42, 22.28], [-1.86, 6.54, 22.42], [-5.71, 11.63, 1.37], [-0.47, 2.35, 1.54], [-1.8, 4.59, 1.66], [-3.11, 6.84, 1.65], [-4.36, 9.4, 1.65], [3.65, 0.03, 1.66], [2.27, 2.32, 1.72], [0.87, 4.64, 1.72], [-0.51, 6.89, 1.37], [-1.77, 9.26, 1.48], [-0.43, 11.61, 1.4], [4.92, 2.31, 1.54], [3.58, 4.69, 1.72], [2.26, 6.99, 1.54], [0.9, 9.22, 1.62], [8.96, 0.0, 1.68], [7.53, 2.38, 1.62], [6.22, 4.76, 1.37], [4.87, 7.02, 1.66], [3.6, 9.34, 1.4], [11.73, 0.05, 1.62], [10.27, 2.33, 1.4], [8.9, 4.66, 1.48], [7.47, 7.04, 1.65], [6.3, 9.36, 1.48], [5.61, 6.37, 12.32], [5.2, 9.51, 12.32], [2.82, 7.53, 12.35], [4.59, 7.84, 12.38], [11.24, 1.24, 12.4], [6.79, 1.47, 12.38], [2.16, 9.11, 12.37], [-1.19, 10.28, 12.3], [5.12, 1.82, 12.29], [-4.04, 11.58, 12.22], [-2.27, 11.76, 12.23], [4.49, 5.02, 12.3], [0.12, 5.29, 12.27], [2.05, 1.59, 12.24], [-1.22, 2.63, 12.38], [-1.61, 5.6, 12.31], [9.28, 3.79, 12.33], [11.06, 3.99, 12.39], [-2.2, 8.87, 12.3], [6.93, 9.35, 12.24], [8.72, 5.41, 12.34], [7.88, 1.45, 13.67], [1.55, 10.06, 13.65], [10.68, 0.28, 13.68], [8.94, 0.05, 13.61], [2.24, 6.71, 13.76], [6.52, 6.39, 13.79], [4.71, 10.33, 13.76], [1.16, 5.34, 13.66], [1.5, 2.32, 13.71], [3.97, 4.16, 13.72], [2.23, 3.93, 13.46], [-4.5, 10.74, 13.69], [-0.2, 10.25, 13.72], [4.64, 2.56, 13.8], [7.94, 9.31, 13.66], [8.25, 6.27, 13.74], [-2.74, 8.02, 13.7], [-4.49, 7.88, 13.66], [8.86, 2.9, 13.75], [-0.21, 2.56, 13.79], [-2.03, 6.43, 13.77], [5.5, 6.4, 15.2], [5.19, 9.43, 15.17], [2.71, 7.62, 15.18], [4.46, 7.82, 15.15], [11.18, 1.08, 15.18], [6.93, 1.46, 15.16], [1.99, 9.22, 15.15], [-1.2, 10.27, 15.16], [5.19, 1.66, 15.18], [-3.98, 11.52, 15.16], [4.48, 0.05, 15.13], [4.46, 4.98, 15.18], [0.22, 5.35, 15.14], [2.0, 1.48, 15.15], [-1.23, 2.5, 15.2], [-1.54, 5.54, 15.18], [9.42, 3.75, 15.18], [11.18, 3.93, 15.16], [-2.24, 8.85, 15.16], [6.95, 9.27, 15.13], [8.73, 5.37, 15.17], [7.91, 1.46, 16.59], [1.52, 10.07, 16.59], [10.69, 0.22, 16.6], [8.95, 0.04, 16.59], [2.22, 6.77, 16.61], [6.49, 6.37, 16.64], [4.71, 10.26, 16.62], [1.19, 5.34, 16.59], [1.52, 2.31, 16.6], [3.98, 4.1, 16.61], [2.23, 3.92, 16.55], [-4.49, 10.66, 16.6], [-0.23, 10.24, 16.62], [4.71, 2.5, 16.62], [7.92, 9.23, 16.58], [8.24, 6.2, 16.62], [-2.74, 7.99, 16.6], [-4.48, 7.8, 16.6], [8.93, 2.89, 16.62], [-0.24, 2.48, 16.63], [-2.0, 6.39, 16.63], [5.52, 6.37, 18.09], [5.18, 9.39, 18.07], [2.72, 7.6, 18.06], [4.47, 7.78, 18.09], [11.2, 1.05, 18.05], [6.94, 1.46, 18.04], [1.99, 9.2, 18.04], [-1.2, 10.25, 18.07], [5.19, 1.63, 18.06], [-3.99, 11.47, 18.07], [4.47, 0.02, 18.08], [4.49, 4.93, 18.05], [0.22, 5.35, 18.03], [2.0, 1.44, 18.03], [-1.21, 2.49, 18.07], [-1.54, 5.52, 18.08], [9.44, 3.72, 18.07], [-2.25, 3.91, 18.09], [-2.23, 8.82, 18.05], [6.94, 9.23, 18.03], [8.72, 5.32, 18.05], [7.92, 1.44, 19.48], [1.52, 10.04, 19.48], [10.7, 0.19, 19.48], [8.96, 0.01, 19.51], [2.23, 6.74, 19.49], [6.51, 6.33, 19.54], [4.7, 10.22, 19.52], [1.2, 5.32, 19.47], [1.52, 2.28, 19.48], [3.99, 4.08, 19.48], [2.24, 3.89, 19.48], [-4.5, 10.62, 19.52], [-0.23, 10.23, 19.52], [4.7, 2.47, 19.5], [7.91, 9.19, 19.48], [8.26, 6.16, 19.5], [-2.74, 7.97, 19.49], [-4.48, 7.77, 19.51], [8.96, 2.86, 19.52], [-0.23, 2.46, 19.5], [-2.01, 6.37, 19.53], [-4.48, 10.86, 3.79], [0.88, 1.51, 3.76], [-0.46, 3.82, 3.83], [-1.77, 6.17, 3.8], [-3.1, 8.5, 3.75], [-1.77, 10.85, 3.8], [3.63, 1.54, 3.82], [2.24, 3.86, 3.89], [0.89, 6.2, 3.77], [-0.44, 8.49, 3.8], [0.89, 10.83, 3.79], [6.28, 1.51, 3.69], [4.95, 3.86, 3.76], [3.56, 6.22, 3.83], [2.25, 8.54, 3.69], [3.6, 10.84, 3.8], [8.96, 1.54, 3.8], [7.6, 3.86, 3.82], [6.25, 6.18, 3.8], [4.91, 8.53, 3.8], [6.28, 10.85, 3.82], [11.62, 1.54, 3.69], [10.3, 3.84, 3.8], [8.93, 6.16, 3.75], [7.61, 8.55, 3.75], [-3.13, 10.04, 5.95], [2.22, 0.75, 5.93], [0.89, 3.07, 6.05], [-0.43, 5.41, 5.96], [-1.78, 7.72, 5.96], [-0.46, 10.05, 5.98], [4.94, 0.75, 5.98], [3.58, 3.04, 6.06], [2.26, 5.4, 6.04], [0.91, 7.73, 5.98], [2.23, 10.05, 5.96], [7.63, 0.75, 5.95], [6.27, 3.05, 5.99], [4.93, 5.37, 5.95], [3.57, 7.73, 5.99], [4.93, 10.04, 6.0], [10.32, 0.73, 5.95], [8.98, 3.08, 5.98], [7.61, 5.39, 5.97], [6.27, 7.73, 5.97], [-5.82, 10.06, 5.96], [12.98, 0.75, 5.99], [11.66, 3.04, 6.0], [10.3, 5.4, 5.96], [-4.49, 7.72, 5.88], [-1.82, 9.3, 8.17], [3.53, -0.02, 8.08], [2.26, 2.27, 8.31], [0.93, 4.61, 8.22], [-0.42, 6.96, 8.14], [0.85, 9.27, 8.17], [6.29, -0.0, 8.13], [4.93, 2.28, 8.27], [3.59, 4.57, 8.23], [2.24, 6.9, 8.29], [3.56, 9.23, 8.15], [8.97, -0.05, 8.13], [7.67, 2.31, 8.15], [6.27, 4.57, 8.15], [4.92, 6.88, 8.11], [6.27, 9.22, 8.17], [4.95, 11.53, 8.22], [10.35, 2.27, 8.15], [9.0, 4.63, 8.18], [7.65, 6.95, 8.14], [-4.47, 9.22, 8.11], [0.88, -0.03, 8.14], [-0.42, 2.29, 8.28], [-1.74, 4.62, 8.11], [-3.18, 6.96, 8.13], [-0.52, 8.56, 10.41], [-1.86, 11.06, 10.23], [0.81, 6.19, 10.48], [2.11, 8.53, 10.36], [0.86, 10.82, 10.32], [6.48, 1.52, 10.32], [4.96, 3.7, 10.66], [3.46, 5.95, 10.56], [4.82, 8.34, 10.28], [3.57, 10.74, 10.36], [9.05, 1.48, 10.3], [7.74, 3.82, 10.37], [6.33, 6.11, 10.2], [7.6, 8.43, 10.45], [6.26, 10.68, 10.52], [11.64, 1.36, 10.38], [10.47, 3.81, 10.3], [8.98, 6.18, 10.46], [-3.14, 8.55, 10.47], [-4.53, 10.75, 10.17], [0.9, 1.35, 10.39], [-0.23, 3.79, 10.54], [-1.83, 6.24, 10.17], [2.39, 3.42, 10.91]], "top_of_the_easiest_route_A": [[5.54, 6.32, 21.01], [5.15, 9.35, 21.0], [2.75, 7.55, 20.96], [4.5, 7.74, 21.07], [11.21, 1.06, 20.9], [6.91, 1.42, 20.9], [2.03, 9.16, 20.9], [-1.2, 10.26, 21.0], [5.16, 1.6, 20.96], [-4.02, 11.43, 21.01], [-2.27, 11.63, 21.07], [4.49, 4.95, 20.89], [0.19, 5.29, 20.89], [2.04, 1.4, 20.89], [-1.2, 2.49, 20.96], [-1.53, 5.52, 21.01], [9.48, 3.67, 21.0], [-2.23, 3.91, 21.07], [-2.25, 8.87, 20.9], [6.88, 9.14, 20.9], [8.8, 5.27, 20.9], [7.87, 1.4, 22.33], [1.57, 10.0, 22.33], [10.71, 0.25, 22.33], [8.96, 0.0, 22.29], [2.17, 6.68, 22.28], [6.59, 6.1, 22.42], [4.6, 10.22, 22.42], [1.18, 5.32, 22.3], [1.52, 2.25, 22.3], [4.01, 4.08, 22.3], [2.24, 3.88, 22.2], [-4.73, 10.64, 22.42], [-0.17, 10.3, 22.42], [4.7, 2.54, 22.28], [7.78, 9.15, 22.37], [8.34, 6.04, 22.37], [-2.68, 8.09, 22.37], [-4.48, 7.76, 22.28], [9.01, 2.75, 22.42], [-0.16, 2.42, 22.28], [-1.86, 6.54, 22.42], [-5.71, 11.63, 1.37], [-0.47, 2.35, 1.54], [-1.8, 4.59, 1.66], [-3.11, 6.84, 1.65], [-4.36, 9.4, 1.65], [3.65, 0.03, 1.66], [2.27, 2.32, 1.72], [0.87, 4.64, 1.72], [-0.51, 6.89, 1.37], [-1.77, 9.26, 1.48], [-0.43, 11.61, 1.4], [4.92, 2.31, 1.54], [3.58, 4.69, 1.72], [2.26, 6.99, 1.54], [0.9, 9.22, 1.62], [8.96, 0.0, 1.68], [7.53, 2.38, 1.62], [6.22, 4.76, 1.37], [4.87, 7.02, 1.66], [3.6, 9.34, 1.4], [11.73, 0.05, 1.62], [10.27, 2.33, 1.4], [8.9, 4.66, 1.48], [7.47, 7.04, 1.65], [6.3, 9.36, 1.48], [5.48, 6.4, 12.32], [5.12, 9.51, 12.28], [2.57, 7.42, 12.27], [4.38, 7.85, 12.35], [11.1, 1.26, 12.36], [6.72, 1.43, 12.38], [1.59, 8.89, 12.34], [-1.32, 10.42, 12.33], [5.08, 1.83, 12.33], [-4.16, 11.48, 12.33], [-2.42, 11.83, 12.3], [4.45, 4.98, 12.3], [0.1, 5.23, 12.3], [1.73, 1.33, 12.38], [-1.3, 2.62, 12.39], [-1.62, 5.59, 12.33], [9.26, 3.72, 12.34], [11.02, 4.0, 12.4], [-2.21, 8.9, 12.34], [6.85, 9.31, 12.26], [8.59, 5.31, 12.28], [7.81, 1.4, 13.67], [1.39, 10.03, 13.66], [10.61, 0.26, 13.66], [8.87, -0.01, 13.57], [2.19, 6.63, 13.77], [6.43, 6.42, 13.77], [4.63, 10.31, 13.74], [1.12, 5.25, 13.71], [1.41, 2.3, 13.72], [3.88, 4.14, 13.72], [2.16, 3.87, 13.63], [-4.52, 10.6, 13.78], [-0.33, 10.36, 13.78], [4.59, 2.56, 13.81], [7.86, 9.22, 13.68], [8.16, 6.21, 13.69], [-2.8, 8.01, 13.72], [-4.54, 7.81, 13.63], [8.82, 2.84, 13.76], [-0.31, 2.57, 13.81], [-2.08, 6.42, 13.78], [5.44, 6.39, 15.2], [5.13, 9.41, 15.16], [2.65, 7.59, 15.16], [4.4, 7.81, 15.15], [11.11, 1.07, 15.16], [6.88, 1.45, 15.17], [1.9, 9.18, 15.12], [-1.28, 10.28, 15.21], [5.13, 1.65, 15.19], [-4.06, 11.49, 15.2], [4.4, 0.06, 15.18], [4.41, 4.97, 15.18], [0.15, 5.33, 15.17], [1.91, 1.44, 15.17], [-1.3, 2.5, 15.21], [-1.6, 5.52, 15.2], [9.35, 3.72, 15.18], [11.1, 3.92, 15.17], [-2.29, 8.83, 15.19], [6.88, 9.23, 15.15], [8.64, 5.33, 15.14], [7.86, 1.44, 16.59], [1.47, 10.04, 16.58], [10.65, 0.21, 16.6], [8.9, 0.01, 16.58], [2.17, 6.75, 16.61], [6.44, 6.36, 16.63], [4.66, 10.25, 16.62], [1.15, 5.32, 16.6], [1.47, 2.29, 16.61], [3.94, 4.1, 16.61], [2.18, 3.9, 16.6], [-4.54, 10.63, 16.63], [-0.28, 10.23, 16.63], [4.67, 2.5, 16.64], [7.87, 9.2, 16.6], [8.19, 6.18, 16.6], [-2.78, 7.98, 16.62], [-4.53, 7.78, 16.6], [8.88, 2.87, 16.62], [-0.29, 2.47, 16.63], [-2.06, 6.37, 16.65], [5.49, 6.36, 18.09], [5.15, 9.38, 18.07], [2.7, 7.58, 18.05], [4.45, 7.77, 18.08], [11.17, 1.04, 18.05], [6.91, 1.45, 18.05], [1.96, 9.19, 18.02], [-1.24, 10.24, 18.09], [5.16, 1.62, 18.07], [-4.03, 11.46, 18.08], [4.44, 0.02, 18.09], [4.46, 4.93, 18.05], [0.18, 5.34, 18.05], [1.96, 1.42, 18.04], [-1.24, 2.48, 18.08], [-1.57, 5.51, 18.09], [9.41, 3.7, 18.07], [-2.28, 3.9, 18.1], [-2.26, 8.81, 18.06], [6.9, 9.21, 18.05], [8.69, 5.31, 18.04], [7.91, 1.43, 19.48], [1.51, 10.04, 19.48], [10.69, 0.19, 19.48], [8.94, 0.01, 19.5], [2.22, 6.74, 19.49], [6.49, 6.33, 19.53], [4.68, 10.22, 19.53], [1.19, 5.32, 19.47], [1.51, 2.28, 19.48], [3.98, 4.07, 19.48], [2.22, 3.89, 19.49], [-4.52, 10.61, 19.53], [-0.24, 10.23, 19.52], [4.69, 2.47, 19.5], [7.89, 9.18, 19.48], [8.24, 6.15, 19.49], [-2.75, 7.97, 19.5], [-4.5, 7.76, 19.51], [8.94, 2.85, 19.52], [-0.24, 2.46, 19.49], [-2.03, 6.37, 19.54], [-4.44, 10.86, 3.8], [0.93, 1.52, 3.78], [-0.44, 3.83, 3.83], [-1.76, 6.18, 3.8], [-3.08, 8.49, 3.74], [-1.75, 10.85, 3.76], [3.66, 1.54, 3.82], [2.27, 3.87, 3.89], [0.91, 6.2, 3.74], [-0.43, 8.49, 3.79], [0.92, 10.84, 3.79], [6.31, 1.52, 3.68], [4.98, 3.87, 3.76], [3.59, 6.24, 3.84], [2.28, 8.55, 3.68], [3.64, 10.85, 3.77], [8.99, 1.55, 3.8], [7.64, 3.87, 3.82], [6.28, 6.19, 3.8], [4.94, 8.53, 3.8], [6.32, 10.86, 3.8], [11.65, 1.54, 3.7], [10.33, 3.84, 3.81], [8.95, 6.16, 3.76], [7.64, 8.55, 3.76], [-3.08, 10.04, 5.95], [2.29, 0.76, 5.97], [0.94, 3.08, 6.03], [-0.38, 5.4, 5.96], [-1.73, 7.73, 5.98], [-0.41, 10.06, 5.95], [4.99, 0.75, 5.94], [3.64, 3.05, 6.03], [2.3, 5.43, 6.04], [0.96, 7.74, 5.94], [2.29, 10.07, 5.94], [7.69, 0.76, 5.94], [6.33, 3.06, 5.99], [4.96, 5.39, 5.96], [3.61, 7.76, 6.01], [4.99, 10.06, 5.98], [10.37, 0.75, 5.95], [9.02, 3.09, 6.01], [7.65, 5.4, 5.98], [6.32, 7.74, 5.97], [-5.77, 10.07, 5.97], [13.04, 0.76, 5.99], [11.7, 3.05, 5.99], [10.35, 5.4, 5.97], [-4.43, 7.73, 5.9], [-1.79, 9.28, 8.15], [3.67, -0.06, 8.11], [2.34, 2.24, 8.24], [0.99, 4.62, 8.2], [-0.36, 6.93, 8.12], [6.34, 0.12, 8.05], [5.01, 2.34, 8.25], [3.66, 4.59, 8.18], [2.31, 6.93, 8.3], [3.63, 9.31, 8.15], [9.02, -0.0, 8.15], [7.75, 2.35, 8.25], [6.33, 4.6, 8.15], [4.98, 6.9, 8.1], [6.34, 9.24, 8.18], [5.02, 11.58, 8.18], [10.43, 2.32, 8.16], [9.05, 4.65, 8.18], [7.7, 6.96, 8.16], [-4.46, 9.22, 8.14], [0.94, -0.02, 8.15], [-0.34, 2.31, 8.27], [-1.7, 4.62, 8.11], [-3.1, 6.98, 8.16], [-0.36, 8.26, 11.4], [3.78, 1.29, 10.36], [2.36, 3.73, 10.33], [0.95, 6.17, 10.57], [2.15, 8.8, 10.35], [-0.52, 10.47, 10.18], [6.58, 1.42, 10.34], [5.05, 3.74, 10.65], [3.6, 5.96, 10.5], [4.8, 8.34, 10.27], [3.74, 10.8, 10.34], [9.18, 1.53, 10.36], [7.76, 3.86, 10.46], [6.34, 6.14, 10.23], [7.62, 8.44, 10.49], [6.4, 10.74, 10.48], [11.79, 1.4, 10.38], [10.54, 3.85, 10.31], [9.05, 6.2, 10.44], [-3.02, 8.55, 10.44], [-4.44, 10.74, 10.19], [1.07, 1.45, 10.48], [-0.21, 3.78, 10.56], [-1.72, 6.27, 10.2], [0.89, 9.29, 8.2]]}, "run_times": ["search for forms and paths on the learned potential PET-MAD, 28 runs (107 to 294 atoms): 2 to 6,775 s each on 8 vCPUs (AMD EPYC, Intel Xeon).", "search for forms and paths on the learned potential PET-MAD, 2 runs (292 to 294 atoms): 13,483 to 17,452 s each on 16 vCPUs (AMD EPYC, Intel Xeon).", "force constants on the learned potential PET-MAD, from which DFT's optimiser starts, 25 runs (292 to 294 atoms): 100 to 1,064 s each on 8 vCPUs (AMD EPYC, Intel Xeon).", "r²SCAN relaxations of forms, paths and saddles in the DFT code, 31 runs (292 to 294 atoms): 15 to 213 s each on one H100.", "r²SCAN single point, with a search for lower electronic states, in the DFT code, 16 runs (107 to 294 atoms): 36 to 137 s each on one H100.", "PBEsol stresses of the perfect crystal, for its lattice, in the DFT code (1 atoms): 6 s on 16 vCPUs (AMD EPYC).", "PBEsol single point, with a search for lower electronic states, in the DFT code, 10 runs (107 to 294 atoms): 23 to 53 s each on one H100.", "RPBE stresses of the perfect crystal, for its lattice, in the DFT code (1 atoms): 5 s on 16 vCPUs (AMD EPYC).", "RPBE single point, with a search for lower electronic states, in the DFT code, 10 runs (107 to 294 atoms): 23 to 63 s each on one H100.", "r²SCAN single point, with a search for lower electronic states, in the DFT code (293 atoms): 112 s on one H200.", "PBEsol single point, with a search for lower electronic states, in the DFT code, 2 runs (108 to 293 atoms): 21 to 47 s each on one H200.", "RPBE single point, with a search for lower electronic states, in the DFT code, 2 runs (108 to 293 atoms): 22 to 56 s each on one H200.", "r²SCAN relaxations of forms, paths and saddles in the DFT code, 6 runs (107 to 108 atoms): 183 to 671 s each on 8 vCPUs (AMD EPYC, AMD EPYC 9755, Intel Xeon)."]}